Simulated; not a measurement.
{"formula": "Tl3FeF6", "space_group": "P2_1/c", "property": "effective masses", "method": {"name": "r²SCAN+U without spin–orbit coupling or phonons, as the bare bands' conductivity masses, averaged over each edge's carriers at 300 K", "program": "The DFT code and BoltzTraP2 26.3.1"}, "notes": ["A carrier's mass is the harmonic mean over directions.", "The distance to the next band is the least at one k-point, among the states within 0.1 eV of the edge.", "Spin–orbit coupling on its heavy atoms can change the masses markedly.", "The moments are held in their order, which a real crystal may have lost at 300 K. Another order, even of nearly the same energy, can halve or double a heavy mass.", "Values are capped at 50 mₑ. A heavier mass is only rough, and the interpolation's noise can make it far too light.", "These masses can depend strongly on the U, and with the same U two codes differed by a quarter in one of our tests. Real carriers in such a crystal may hop as small polarons, which are left out.", "The remaining notes are on the crystal's structure and ground state.", "In our tests on five chlorides and bromides, the gap in r²SCAN with a U was up to 1.5 eV too narrow. We have tested no fluoride, whose gap may be several eV too narrow.", "r²SCAN+U can choose the wrong magnetic order, or give one to a crystal that really has none."], "caution": "Some of these results are doubtful; see the notes after them.", "structure": {"cell": {"a": 6.825, "b": 5.936, "c": 11.443, "beta": 128.75}, "sites": [["Tl", "2a", 0, 0, 0], ["Tl", "4e", 0.252, 0.0127, 0.7575], ["Fe", "2d", 0.5, 0, 0.5], ["F", "4e", 0.2018, 0.549, 0.7934], ["F", "4e", 0.352, 0.6768, 0.0703], ["F", "4e", 0.3583, 0.2215, 0.0097]], "relaxed_in": "r²SCAN+U (U = 2.5 eV on Fe)", "starting_structure": "a calculated one from the Alexandria database"}, "values": {"electron_mass_mₑ": "over 50", "electron_masses_by_direction_mₑ": {"along b": "over 50", "at 15° from the normal to the bc plane": "over 50", "at 15° from c": "over 50"}, "electron_density_of_states_mass_mₑ": 29, "effective_density_of_conduction_states_at_300_K_per_cm3": 4e+21, "distance_to_the_next_conduction_band_of_its_spin_eV": 0.0, "hole_mass_mₑ": 2.5, "hole_masses_by_direction_mₑ": {"at 4° from c": 1.8, "along b": 2.1, "at 4° from the normal to the bc plane": 5.9}, "hole_density_of_states_mass_mₑ": 3.3, "effective_density_of_valence_states_at_300_K_per_cm3": 1.5e+20, "distance_to_the_next_valence_band_of_its_spin_eV": 0.0}, "ground_state": {"method": "r²SCAN+U", "program": "dft", "energy_above_hull_meV_per_atom": 0, "magnetic_order": "antiferromagnetic"}, "notes_on_the_results": {"notes": ["Electrons: 66 mₑ along b, 79 at 15° from the normal to the bc plane and 3400 at 15° from c, with a harmonic mean of 110. Their density-of-states mass, with all bands and valleys, is 29.5 mₑ. Two bands of one spin meet at the edge, to within 5 meV.", "The magnetic cell is twice as large as the crystal's primitive cell. That folds the bands, so the next band can be the same one, brought from another wavevector."], "on_the_method": {"known_error": "We have no test on magnets or on bands as narrow as its electrons', whose masses depend strongly on the functional and the U, and whose real carriers often hop as small polarons."}}, "run_times": {"this_property": ["r²SCAN+U single point with band energies, 9 runs (40 atoms, 60 k-points, spin-polarised): from 26 s (bands at 25 k-points) to 5.7 min (bands at 160 k-points) on 16 vCPUs, summing to 24 min.", "BoltzTraP2, band interpolation and Boltzmann transport (40 atoms, 24 bands, 467 irreducible k-points): 14 s on 4 vCPUs (Intel Xeon).", "Together these used 6.5 vCPU-hours."]}}